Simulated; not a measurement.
{"film": "amorphous Ga–Zn oxide (Ga:Zn = 2:1)", "defect": "an oxygen vacancy", "method": "Plane-wave PAW DFT in VASP 6.6.1, with the potentials In_d, Ga_d_GW, Zn, O and H, at 450 eV, in a periodic amorphous cell of about 72 metal atoms, made self-consistent at the one k-point (¼, ¼, ¼). Each run begins with a rough one in PBEsol, which in a charged cell gives a BRMIX warning, as it starts from neutral atoms. Every run is a single point at a structure that r²SCAN relaxed in our DFT code, in a cell that a learned potential had quenched. A defect's structure is a minimum from a search about one site. It needn't be the lowest there, nor its charge the stable one. The cell has one defect for about 100 O, and a uniform background cancels any charge. Its O are matched to the perfect film's by the least movement, which also names any vacant site, and a distance from the defect is from the nearest of that site and its H. r²SCAN and LAK are meta-GGAs, and HSE06 is a screened hybrid. A hyperfine coupling, as ESR or ENDOR sees it, is between the cell's one unpaired electron and a nucleus, with the atoms at rest, scalar relativity and no spin–orbit coupling. It has an isotropic (Fermi contact) part and a dipolar one, and its principal values include both. The core's polarisation is included for O, and left out for the metals. The nuclear g-factors are 5.586 for ¹H, −0.758 for ¹⁷O, 1.231 for ¹¹⁵In, 1.344 for ⁶⁹Ga and 0.350 for ⁶⁷Zn, from PySCF's table. An atom's spin is that within its own sphere, so the atoms' spins add up to less than one, and H's small sphere holds only about 37% of a neutral H atom's. The spread is the share of the atoms over which the spin lies, by the participation ratio of their spins' sizes. The pattern's standard deviation is that in field of all the ESR lines together, resolved splittings included, from the couplings of all the cell's In, Ga and H, taken as those isotopes, over all directions, at a g of 2 and in a much greater field. It isn't one line's width, and where one nucleus gives most of it, ESR may see separate lines. In, Ga and Zn count as bonded to O within 2.65, 2.35 and 2.5 Å, and to H within 2.45, 2.2 and 2.25, and H to O within 1.3.", "film's_making": "The film is modelled by 8 cubic, periodic and stoichiometric cells of 168 atoms, with no surface and no hydrogen of their own. A learned potential cooled each from a melt, at 10 K/ps from 1,900 to 700 K, at no pressure. r²SCAN relaxed the cells to zero pressure, though a cube keeps a shear stress of about 1 GPa, and aged them: it put a vacancy (neutral, and +2) or a proton at each O, or a hydride beside each metal atom, relaxed, undid that and relaxed again, and kept any form that was over 0.04 eV lower with no O–O or metal–metal bond. A wider search can still find lower ones. A sputtered or ALD film isn't made so, and its structure may differ.", "known_errors": "Such a form is almost never the stable one, and many sites have none. Of about 2,100, 99% lay over the mean of the two neighbouring charges in HSE06, and a neutral H atom by 1.7 to 3.2 eV. In eight small radicals in r²SCAN, each element's largest principal values were on average within 3% of those of PySCF with all electrons. In another, whose spin lies in a p orbital of O, r²SCAN's isotropic part there was 50% too large, and HSE06's 4%. At a Zn with spin in its d shell, the core's term that is left out can exceed the isotropic coupling. In six defects' cells in r²SCAN, four k-points moved the largest isotropic coupling by at most 3%, though in three the gap closed, so a larger cell, which wasn't tried, might not hold the electron so. LAK's and HSE06's values are at r²SCAN's structure, and would differ at their own. No second code has repeated a film.", "lab_check": "Against the largest principal values at ten nuclei, of interstitial Zn in ZnSe, H in CaF₂, muonium in MgO and the radicals ZnH, GaO and InO, HSE06's median miss was 5%, with eight within 30%, which passes our bars of 15% and three quarters. r²SCAN's was 5%, and LAK's 6%. But the only Ga and In among them, in GaO and InO, were 46 and 68% too small in HSE06, 30 and 44% in r²SCAN, and 10 and 12% in LAK. We found no measured coupling of a vacancy, or in a film.", "series": "Hyperfine couplings: oxygen vacancies in amorphous Ga–Zn oxide (Ga:Zn = 2:1)", "cell": {"name": "cell 6, site 112", "atoms_with_no_defect": "Ga48 Zn24 O96", "side_Å": 12.84, "film's_density_g/cm³": 5.08}, "charge": "+1", "metals_about_the_vacant_site_in_the_perfect_film": "Ga3", "electrons": "one more than O²⁻, OH⁻, H⁻ and H₂ need", "spin's_spread": {"r²SCAN": 0.048, "LAK": 0.048, "HSE06": 0.042}, "atom_with_the_most_spin_in_its_sphere": {"r²SCAN": "Ga 29", "LAK": "Ga 29", "HSE06": "Ga 29"}, "nuclei,_which_are_any_H_and_the_atoms_with_the_most_spin_or_contact_density": [{"nucleus": "⁶⁹Ga of atom 29", "neighbours": "O at 1.83, 1.84 and 1.97 Å; nearest metal Zn at 2.70 Å", "from_the_defect_Å": 1.96, "in_the_perfect_film": "O at 1.81, 1.85, 1.85 and 1.95 Å; nearest metal Zn at 2.71 Å", "moved_from_there_Å": 0.18, "spin_in_s,_p_and_d": {"r²SCAN": "0.057 0.089 0.012", "LAK": "0.057 0.088 0.011", "HSE06": "0.061 0.095 0.013"}, "isotropic_coupling_MHz": {"r²SCAN": 1066, "LAK": 1085, "HSE06": 1117}, "principal_values_MHz": {"r²SCAN": [1003, 1007, 1187], "LAK": [1019, 1023, 1214], "HSE06": [1052, 1055, 1245]}}, {"nucleus": "⁶⁹Ga of atom 39", "neighbours": "O at 1.82, 1.84 and 1.88 Å; nearest metal Ga at 2.80 Å", "from_the_defect_Å": 1.48, "in_the_perfect_film": "O at 1.80, 1.86, 1.88 and 1.90 Å; nearest metal Ga at 2.78 Å", "moved_from_there_Å": 0.6, "spin_in_s,_p_and_d": {"r²SCAN": "0.051 0.082 0.014", "LAK": "0.050 0.080 0.014", "HSE06": "0.053 0.087 0.015"}, "isotropic_coupling_MHz": {"r²SCAN": 945, "LAK": 935, "HSE06": 960}, "principal_values_MHz": {"r²SCAN": [887, 892, 1056], "LAK": [874, 878, 1054], "HSE06": [899, 904, 1077]}}, {"nucleus": "¹⁷O of atom 130", "neighbours_(and_how_many_O_each_metal_has)": "Ga at 1.83 Å (3 O), Zn at 2.10 Å (4 O), Ga at 2.11 Å (5 O), Zn at 2.11 Å (4 O)", "from_the_defect_Å": 3.21, "in_the_perfect_film": "Ga at 1.81 Å (4 O), Zn at 1.91 Å (4 O), Zn at 2.03 Å (4 O)", "moved_from_there_Å": 0.27, "spin_in_s,_p_and_d": {"r²SCAN": "0.004 0.097 0.000", "LAK": "0.005 0.098 0.000", "HSE06": "0.005 0.096 0.000"}, "isotropic_coupling_MHz": {"r²SCAN": -36.4, "HSE06": -34.9}, "principal_values_MHz": {"r²SCAN": [-17.2, -17.4, -74.8], "LAK": [-23.1, -23.6, -78.0], "HSE06": [-15.8, -15.8, -73.1]}}, {"nucleus": "¹⁷O of atom 122", "neighbours_(and_how_many_O_each_metal_has)": "Ga at 1.80 Å (4 O), Zn at 1.90 Å (4 O), Ga at 1.98 Å (5 O)", "from_the_defect_Å": 2.53, "in_the_perfect_film": "Ga at 1.78 Å (4 O), Zn at 1.89 Å (4 O), Ga at 1.95 Å (5 O)", "moved_from_there_Å": 0.24, "spin_in_s,_p_and_d": {"r²SCAN": "0.003 0.042 0.000", "LAK": "0.004 0.043 0.000", "HSE06": "0.003 0.036 0.000"}, "isotropic_coupling_MHz": {"r²SCAN": -26.6, "LAK": -30.4, "HSE06": -25.3}, "principal_values_MHz": {"r²SCAN": [-18.3, -18.5, -43.1], "LAK": [-22.1, -22.5, -46.6], "HSE06": [-17.8, -18.0, -40.0]}}, {"nucleus": "⁶⁹Ga of atom 17", "neighbours": "O at 1.84, 1.85, 1.85 and 1.90 Å; nearest metal Ga at 3.03 Å", "from_the_defect_Å": 4.43, "in_the_perfect_film": "O at 1.86, 1.87, 1.89 and 1.91 Å; nearest metal Ga at 2.86 Å", "moved_from_there_Å": 0.36, "spin_in_s,_p_and_d": {"r²SCAN": "0.003 0.004 0.002", "LAK": "0.003 0.004 0.002", "HSE06": "0.002 0.004 0.002"}, "isotropic_coupling_MHz": {"r²SCAN": 46.8, "LAK": 44.8, "HSE06": 42.3}, "principal_values_MHz": {"r²SCAN": [43.2, 43.8, 53.2], "LAK": [41.1, 51.6], "HSE06": [38.9, 39.4, 48.7]}}, {"nucleus": "⁶⁷Zn of atom 55", "neighbours": "O at 1.92, 1.93, 1.95 and 2.23 Å; nearest metal Ga at 2.93 Å", "from_the_defect_Å": 3.97, "in_the_perfect_film": "O at 1.95, 2.00, 2.08, 2.10 and 2.14 Å; nearest metal Ga at 2.80 Å", "moved_from_there_Å": 0.87, "spin_in_s,_p_and_d": {"r²SCAN": "0.002 0.001 0.001", "LAK": "0.002 0.002 0.001", "HSE06": "0.002 0.001 0.001"}, "isotropic_coupling_MHz": {"r²SCAN": 8.2, "LAK": 7.7, "HSE06": 7.1}, "principal_values_MHz": {"r²SCAN": [7.6, 8.1, 9.1], "LAK": [7.1, 7.5, 8.6], "HSE06": [6.6, 7.0, 7.9]}}], "ESR_pattern's_standard_deviation_mT": {"whole": {"r²SCAN": 57.1, "LAK": 57.5, "HSE06": 59.1}, "without_the_nucleus_that_adds_most": {"r²SCAN": 37.9, "LAK": 37.6, "HSE06": 38.5}}, "run_times": ["r²SCAN single point with spin, and hyperfine couplings, in VASP (167 atoms): 2,009 s on 16 vCPUs (AMD EPYC).", "LAK single point with spin, and hyperfine couplings, in VASP (167 atoms): 2,046 s on 16 vCPUs (AMD EPYC).", "HSE06 single point with spin, and hyperfine couplings, in VASP (167 atoms): 4,668 s on 32 vCPUs (Intel Xeon)."]}